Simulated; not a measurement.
{"formula": "C", "space_group": "R-3m", "property": "Raman spectrum", "method": {"name": "harmonic modes at Γ, from force constants by displacements in r²SCAN+rVV10", "program": "The DFT code, with our own scripts for the modes and their symmetries", "known_error": "In our tests on 8 metals, half of 23 measured Raman lines were met within 2.1%, but three were 13 to 15% off."}, "notes": ["The lines' areas aren't calculated.", "The k-points can move a metal's low modes far: in our tests a denser mesh raised one by half in one metal, and made a large imaginary one real in another."], "caution": "Some of these results are doubtful; see the notes after them.", "structure": {"cell": {"a": 2.455, "c": 10.049}, "sites": [["C", "6c", 0, 0, 0.1667]], "relaxed_in": "r²SCAN+rVV10", "starting_structure": "a measured one from the Crystallography Open Database"}, "values": {"lines_allowed_by_symmetry": 2, "strongest_line_cm-1": null, "strongest_line_percent_of_area": null, "strongest_line_efficiency_1e-9_per_cm_per_sr": null, "total_efficiency_1e-9_per_cm_per_sr": null, "lines": [{"frequency_cm-1": 882, "symmetry": "A1g"}, {"frequency_cm-1": 1590, "symmetry": "Eg"}], "optical_modes_by_where_symmetry_allows_them": {"Raman": "A1g + Eg"}}, "ground_state": {"method": "r²SCAN+rVV10", "program": "dft", "energy_above_hull_meV_per_atom": 0, "magnetic_order": "none"}, "notes_on_the_results": {"notes": ["In r²SCAN+rVV10 the crystal has no gap, so any laser would be in resonance.", "Its harmonic spectrum, by frozen waves, isn't settled, since in the runs for the forces the crystal didn't keep the energy or the gap with which it relaxed. So its stability isn't known, and the same may have spoilt the numbers here.", "The remaining notes are on the crystal's structure and ground state.", "The ground state's bands, in r²SCAN+rVV10, touch or overlap only slightly, and that functional can close a real gap."]}, "run_times": {"this_property": ["r²SCAN+rVV10 finite-difference Γ-point phonons with their ground state (2 atoms, 12,544 k-points): 13 s on 16 vCPUs (AMD EPYC)."]}}